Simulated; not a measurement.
{"formula": "C3H4FeO5", "space_group": "Pc", "property": "altermagnetism and spin splitting", "method": {"name": "r²SCAN+U+rVV10 (U = 2.5 eV on Fe)", "program": "dft", "known_error": "Its classing of a given order agreed with a second analysis for all 137 antiferromagnets in our tests, and r²SCAN overstated the largest splitting by 40% in the one metal that we set against photoemission (Yang et al., arXiv:2405.12575)."}, "notes": ["These values belong to the calculated collinear order, which may well not be the real one, and another order would have others.", "The splittings leave out spin–orbit coupling, and are between each band and the same band of the other spin at its k-point. A mean splitting is over a mesh of 251 k-points that is skewed to keep off the planes where symmetry allows no splitting. Bands are paired in order of energy, which understates a splitting where they cross.", "The remaining notes are on the crystal's structure and ground state.", "In our tests on oxides, the gap in r²SCAN with a U missed measured ones by 0.5 eV on average, and was about as often too wide as too narrow.", "r²SCAN+U+rVV10 can choose the wrong magnetic order, or give one to a crystal that really has none."], "caution": "The crystal's structure or ground state is in some doubt; see the notes after the results.", "structure": {"cell": {"a": 9.255, "b": 6.056, "c": 9.282, "beta": 98.91}, "sites": [["Fe", "2a", 0, 0.2462, 0], ["Fe", "2a", 0.2787, 0.255, 0.5441], ["H", "2a", 0.3795, 0.1034, 0.2084], ["H", "2a", 0.5874, 0.2163, 0.1384], ["H", "2a", 0.5636, -0.0119, 0.4986], ["H", "2a", 0.6116, 0.0703, 0.6832], ["H", "2a", 0.7034, 0.4501, 0.8776], ["H", "2a", 0.6483, 0.4284, 0.5352], ["H", "2a", 0.7327, 0.2623, 0.4141], ["H", "2a", 0.8855, 0.3983, 0.6329], ["C", "2a", 0.0531, 0.1056, 0.2996], ["C", "2a", 0.2269, 0.3943, 0.8279], ["C", "2a", 0.3605, 0.4718, 0.2956], ["C", "2a", 0.5496, 0.0492, 0.1102], ["C", "2a", 0.7302, 0.4262, 0.4626], ["C", "2a", 0.922, 0.0324, 0.725], ["O", "2a", 0.1025, 0.0686, 0.4328], ["O", "2a", 0.1025, 0.2429, 0.2203], ["O", "2a", 0.1765, 0.2589, 0.7326], ["O", "2a", 0.177, 0.4323, 0.9456], ["O", "2a", 0.3958, 0.0332, 0.1181], ["O", "2a", 0.4163, 0.4636, 0.6888], ["O", "2a", 0.4003, 0.3052, 0.373], ["O", "2a", 0.8699, 0.0251, 0.0985], ["O", "2a", 0.8794, 0.1956, 0.7917], ["O", "2a", 0.8718, 0.4808, 0.5418]], "relaxed_in": "r²SCAN+U+rVV10 (U = 2.5 eV on Fe)", "starting_structure": "a measured one from the Crystallography Open Database"}, "values": {"is_altermagnet": true, "largest_spin_moment_within_a_sphere_μB": 3.49, "wave_type": "d", "mean_splitting_in_the_top_1_eV_of_filled_states_eV": 0.001, "mean_splitting_in_the_bottom_1_eV_of_empty_states_eV": 0.002, "largest_splitting_in_those_filled_states_eV": 0.002, "is_clearly_below_other_sorts_of_order": false, "best_other_order_less_best_altermagnet_meV_per_magnetic_atom": 0.0}, "ground_state": {"method": "r²SCAN+U+rVV10", "program": "dft", "energy_above_hull_meV_per_atom": 160, "magnetic_order": "antiferromagnetic"}, "notes_on_the_results": {"notes": ["In the calculated order, spins are opposed in all of the Fe1–Fe2 pairs at 3.96 Å and in none at 5.29 Å. An element's sites are numbered as they come in the structure. The real crystal's pattern can be another.", "It is an altermagnet, of d-wave type. No translation or inversion takes one spin's atoms to the other's, but a glide reflection does. So the two spins' bands are split, with a sign that changes across two surfaces through Γ. Of the orders that were searched, the best that isn't an altermagnet lies within 0.5 meV per Fe of it, which is too close to rank. That compares the best order of each sort on the structure and k-points of the search's rougher runs, and so leaves out what each gains by relaxing. The two oppose about the same shares of the near pairs of spins, so a list of orders by those shares may show them as one. An order that alternates from cell to cell is no altermagnet. For each of the 7 distinct ways to double the cell, the one that is most like this order was also run, with no atom moved from this order's own relaxed structure. The lowest of those, which alternates across the (100) planes, lies within 0.5 meV per Fe of it, which is too close to rank. The energy that is given for the best other order counts the lowest of the doubled cells too.", "The remaining notes are on the crystal's structure and ground state.", "The crystal's relaxation moved far from the starting structure.", "Its volume ends 5% smaller than in the measured structure from which it began. The calculation leaves out thermal and zero-point expansion."]}, "run_times": {"this_property": ["r²SCAN+U+rVV10 single point with band energies (52 atoms, 72 k-points, bands at 125 k-points, spin-polarised): 2.8 min on 16 vCPUs (AMD EPYC).", "r²SCAN+U+rVV10 single point, 8 runs (spin-polarised): from 64 s to 2.8 min (both of those: 104 atoms, 32 k-points) on 16 vCPUs (AMD EPYC), summing to 14 min.", "Together these used 4.5 vCPU-hours."]}}